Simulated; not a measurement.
{"property": "how strain changes a hop's barrier", "host": "rock-salt TiN", "formula": "TiN", "defect": "F on a site of N paired with a vacancy of N", "symbol": "F_N–v_N", "method": "Plane-wave PAW DFT, in a supercell of 128 sites with 4×4×4 k-points, Methfessel–Paxton smearing of 0.2 eV and the defect's own symmetry, at 0 K and without vibrations, dispersion or spin–orbit coupling. The starts are the lowest form and the highest saddle of the lowest path for long-range travel that a search with elastic bands had found in r²SCAN, without strain and with an older build. That path keeps the vacancy within 4.3 Å of the guest. PBEsol relaxed the atoms to 0.005 eV/Å without strain, and to 0.01 at each strain of the series. The saddle, to twice those forces, came from a minimum-mode search on 2×2×2 k-points that tested its curvature and order once but not its ends, and was mostly followed by relaxations across that mode and our own Newton steps along it. r²SCAN and RPBE each moved the atoms again, without strain. Each method has its own lattice and elastic constants, and its cutoff's middle is 510 eV in PBEsol, 570 eV in r²SCAN and 510 eV in RPBE. Each relaxed cell was searched for lower electronic states of that symmetry. A strained one starts from the unstrained structure and magnetic order, so another form may come lower under strain. Dipoles come from the stress less the perfect supercell's, averaged over the defect's own symmetry.", "known_error": "This kind missed its check against measurements. The main methods missed five measured migration volumes, all small and four of them in metals, by 93% of their mean size on average, and one in its sign. PBEsol came within 15% on average of ten activation volumes of diffusion in Cu, Ag, Au and Al, but those are mostly the vacancy's formation. Five interstitials' anisotropies at rest in bcc metals came within 4% on average, though four were measured only as one range. No compound or saddle's anisotropy was checked. The k-mesh suits the barrier and the migration volume, in which its error mostly cancels, but is coarse for each state's own relaxation volume and dipole. ", "definitions": "Strain and stress are positive in tension. The conventional cell's a lies along x and its b in the plane of x and y, and tensors are listed as xx, yy, zz, yz, xz and xy. The elastic dipole is minus the formation energy's slope in the strain, with the atoms' chemical potentials fixed. The relaxation volume is that energy's slope in the pressure, where 1 Å³ is 6.24 meV/GPa. It's the crystal's change of volume at a fixed number of sites. An atom's listed neighbours are only its nearest, and may leave out bonds that are over about a tenth longer. So these volumes and the series leave out the new site that a vacancy's atom may take elsewhere, which its formation volume and enthalpy would include. The barrier is the saddle's energy over the lowest form's, which needn't lie beside it, and leaves out the defect's formation. The migration dipole is the saddle's less the mean over the lowest form's orientations, and a positive migration volume means that pressure raises the barrier. Under biaxial strain the crystal is a film on the named plane with a free face, and under uniaxial stress a bar along the named direction with free sides, both by linear elasticity. Slopes are for the printed orientation under each equivalent plane or direction. The series takes at each sign the one that lowers the energy most, as if the defect could turn, and does so for the form and the saddle separately, so it gives the easiest copy of this hop, which needn't be enough for long-range travel. The barrier's slopes hold only while a strain splits the lowest form's orientations by less than kT.", "notes": ["Another form lay within 0.15 eV of the lowest, and could fall below it under strain."], "host_crystal": {"space_group": "Fm-3m", "a_b_c_Å": {"PBEsol": [4.204, 4.204, 4.204], "r²SCAN": [4.232, 4.232, 4.232], "RPBE": [4.274, 4.274, 4.274]}, "volume_per_atom_Å3": {"PBEsol": 9.29, "r²SCAN": 9.47, "RPBE": 9.76}, "bulk_modulus_GPa": {"PBEsol": 301, "r²SCAN": 296, "RPBE": 262}, "elastic_constants_in_PBEsol_GPa": {"C11": 644, "C12": 129, "C44": 173}}, "lowest_form": {"structure_in_PBEsol": {"point_group_within_0.04_Å": "mm2", "in_words": "One F has 6 Ti at 2.26 to 2.29 Å, and lies on a site of N, which in the perfect crystal has 6 neighbours at a mean 2.10 Å. A site of N, which in the perfect crystal has 6 neighbours at a mean 2.10 Å, is empty, with 6 Ti at 2.16 to 2.19 Å from its middle.", "nearest_atoms_Å": ["F -1.05 -1.05 0.00", "Ti -1.11 1.21 0.00", "Ti 1.05 1.05 -2.16", "Ti 1.21 -1.11 0.00", "Ti 1.05 1.05 2.16", "Ti 1.07 3.25 0.00", "Ti 3.25 1.07 0.00", "Ti -1.05 -1.05 -2.28", "Ti -1.04 -3.34 0.00", "Ti -1.05 -1.05 2.28", "Ti -3.34 -1.04 0.00"]}, "Bader_charges_and_volumes_in_PBEsol": "F -0.89 e and 9.8 Å³; the perfect host's N -1.73 e and 10.8 Å³; the perfect host's Ti +1.73 e and 7.8 Å³", "elastic_dipole_eV": {"PBEsol": [7.6, 7.6, 5.8, 0.0, 0.0, -0.6], "r²SCAN": [7.6, 7.6, 5.4, 0.0, 0.0, -0.3], "RPBE": [8.8, 8.8, 6.9, 0.0, 0.0, -0.5]}, "relaxation_volume_Å3": {"PBEsol": 3.7, "r²SCAN": 3.7, "RPBE": 5.0}}, "saddle": {"structure_in_PBEsol": {"point_group_within_0.04_Å": "1", "in_words": "One F has 3 Ti at 2.10 to 2.16 Å and 1 Ti at 2.34 Å, and lies 0.34 Å from a site of N, which in the perfect crystal has 6 neighbours at a mean 2.10 Å. One N lies between the sites, with 3 Ti at 1.82 to 1.95 Å. A site of N, which in the perfect crystal has 6 neighbours at a mean 2.10 Å, is empty, with 6 Ti at 2.05 to 2.23 Å from its middle. A site of N, which in the perfect crystal has 6 neighbours at a mean 2.10 Å, is empty, with 6 Ti at 2.14 to 2.27 Å from its middle.", "nearest_atoms_Å": ["F -1.59 -0.81 -0.98", "N 0.12 0.04 0.45", "Ti 0.94 -0.78 -0.94", "Ti 0.75 1.52 1.43", "Ti -1.40 -0.63 1.48", "Ti -1.31 1.49 -0.68", "Ti -3.68 -0.66 -0.78", "Ti -1.36 -0.67 -3.09", "Ti -1.36 -2.95 -0.79", "Ti 0.73 1.43 -2.97", "Ti 0.75 3.62 -0.78", "Ti 0.73 -2.85 1.31", "Ti 2.93 -0.66 1.32", "Ti 2.95 1.46 -0.80", "Ti 0.76 -0.67 3.54"]}, "Bader_charges_and_volumes_in_PBEsol": "F -0.86 e and 9.2 Å³; N -1.56 e and 11.7 Å³", "elastic_dipole_eV": {"PBEsol": [15.7, 14.2, 20.6, 6.0, -3.1, -0.1], "r²SCAN": [15.7, 13.3, 20.5, 5.8, -2.9, -0.2], "RPBE": [16.5, 14.9, 20.2, 5.5, -2.6, -0.4]}, "relaxation_volume_Å3": {"PBEsol": 9.0, "r²SCAN": 8.9, "RPBE": 10.5}}, "hop": {"largest_moves_between_its_ends": "N by (-0.8, 0.9, -1.1) Å", "barrier_eV": {"PBEsol": 2.66, "r²SCAN": 2.73, "RPBE": 2.38}, "migration_dipole_eV": {"PBEsol": [8.7, 7.2, 13.6, 6.0, -3.1, -0.1], "r²SCAN": [8.9, 6.5, 13.7, 5.8, -2.9, -0.2], "RPBE": [8.4, 6.7, 12.1, 5.5, -2.6, -0.4]}, "migration_volume_Å3": {"PBEsol": 5.2, "r²SCAN": 5.2, "RPBE": 5.5}, "slopes_of_the_barrier": {"meV_per_%_of_biaxial_strain": {"(0 0 1)": {"PBEsol": -104, "r²SCAN": -94, "RPBE": -96}, "(0 1 0)": {"PBEsol": -193, "r²SCAN": -197, "RPBE": -174}, "(1 0 0)": {"PBEsol": -173, "r²SCAN": -162, "RPBE": -150}}, "meV_per_%_of_strain_under_uniaxial_stress": {"[1 0 0]": {"PBEsol": -52, "r²SCAN": -53, "RPBE": -49}, "[0 1 0]": {"PBEsol": -35, "r²SCAN": -24, "RPBE": -29}, "[0 0 1]": {"PBEsol": -109, "r²SCAN": -109, "RPBE": -93}}}, "classical_rates_with_an_assumed_prefactor_of_1e13_per_s": {"at_400_°C": {"log10_of_hops_per_s": {"PBEsol": -6.9, "r²SCAN": -7.4, "RPBE": -4.8}, "factor_at_1_GPa_of_pressure": {"PBEsol": 0.57, "r²SCAN": 0.57, "RPBE": 0.55}, "range_of_the_methods_in_decades": 2.6}}}, "agreement_of_the_methods": "Each of the defect's volumes and slopes has 3 methods. Of the 9 that aren't close to zero, they agree on every sign, and their range is a median 13% of the largest size.", "series_in_PBEsol": {"hydrostatic_pressure": {"volume_change_%": [-1.5, 0.0, 1.5], "pressure_GPa": [4.67, 0.0, -4.36], "lowest_form": {"mean_distance_from_F_to_its_6_nearest_Ti_Å": [2.259, 2.277, 2.294], "mean_distance_from_an_empty_site_of_N_to_its_neighbours_Å": [2.156, 2.175, 2.193]}, "saddle": {"mean_distance_from_F_to_its_4_nearest_Ti_Å": [2.166, 2.18, 2.194], "mean_distance_from_an_empty_site_of_N_to_its_neighbours_less_any_that_has_left_its_site_Å": [2.176, 2.191, 2.207]}, "barrier_eV": [2.809, 2.66, 2.515]}, "biaxial_strain_on_(0 0 1)_unless_another_is_named": {"strain_%": [-2.0, -1.0, 0.0, 1.0, 2.0], "stress_GPa": [-16.43, -7.69, 0.0, 6.76, 12.67], "volume_change_per_unit_strain": 1.6, "lowest_form": {"plane": ["(0 1 0)", "(0 1 0)", null, "(0 0 1)", "(0 0 1)"], "mean_distance_from_F_to_its_6_nearest_Ti_Å": [2.241, 2.259, 2.277, 2.296, 2.316], "mean_distance_from_an_empty_site_of_N_to_its_neighbours_Å": [2.136, 2.156, 2.175, 2.195, 2.216]}, "saddle": {"plane": ["(0 0 1)", "(0 0 1)", null, "(0 1 0)", "(0 1 0)"], "mean_distance_from_F_to_its_4_nearest_Ti_Å": [2.133, 2.156, 2.18, 2.175, 2.173], "mean_distance_from_an_empty_site_of_N_to_its_neighbours_less_any_that_has_left_its_site_Å": [2.158, 2.175, 2.191, 2.205, 2.22]}, "barrier_eV": [2.795, 2.751, 2.66, 2.47, 2.26]}, "uniaxial_stress_along_[1 0 0]_unless_another_is_named": {"strain_%": [-1.0, 0.0, 1.0], "stress_GPa": [-6.35, 0.0, 5.67], "volume_change_per_unit_strain": 0.67, "lowest_form": {"direction": ["[0 0 1]", null, "[1 0 0]"], "mean_distance_from_F_to_its_6_nearest_Ti_Å": [2.269, 2.277, 2.285], "mean_distance_from_an_empty_site_of_N_to_its_neighbours_Å": [2.167, 2.175, 2.183]}, "saddle": {"direction": ["[0 1 0]", null, "[0 0 1]"], "mean_distance_from_F_to_its_4_nearest_Ti_Å": [2.157, 2.18, 2.178], "mean_distance_from_an_empty_site_of_N_to_its_neighbours_less_any_that_has_left_its_site_Å": [2.182, 2.191, 2.198]}, "barrier_eV": [2.695, 2.66, 2.549]}}, "run_times": ["PBEsol relaxation and search for lower states of the perfect supercell, in the DFT code (128 atoms): 54 s on 32 vCPUs (AMD EPYC).", "PBEsol relaxation and search for lower states, in the DFT code (127 atoms): 416 s on 32 vCPUs (AMD EPYC).", "PBEsol relaxations and searches for lower states under strain of the perfect supercell, in the DFT code, 6 runs (128 atoms): 111 to 701 s each on 32 vCPUs (AMD EPYC).", "PBEsol relaxations and searches for lower states under strain, in the DFT code, 3 runs (127 atoms): 802 to 2,031 s each on 32 vCPUs (AMD EPYC).", "PBEsol saddle search, in the DFT code (127 atoms): 425 s on 32 vCPUs (AMD EPYC).", "PBEsol saddle search and search for lower states, in the DFT code (127 atoms): 824 s on 32 vCPUs (AMD EPYC).", "PBEsol saddle searches and searches for lower states under strain, in the DFT code, 3 runs (127 atoms): 1,215 to 2,897 s each on 32 vCPUs (AMD EPYC).", "r²SCAN relaxation and search for lower states of the perfect supercell, in the DFT code (128 atoms): 100 s on 32 vCPUs (AMD EPYC).", "r²SCAN relaxation and search for lower states, in the DFT code (127 atoms): 580 s on 32 vCPUs (AMD EPYC).", "r²SCAN saddle search and search for lower states, in the DFT code (127 atoms): 1,328 s on 32 vCPUs (AMD EPYC).", "RPBE relaxation and search for lower states of the perfect supercell, in the DFT code (128 atoms): 62 s on 32 vCPUs (AMD EPYC).", "RPBE relaxation and search for lower states, in the DFT code (127 atoms): 428 s on 32 vCPUs (AMD EPYC).", "RPBE saddle search and search for lower states, in the DFT code (127 atoms): 803 s on 32 vCPUs (AMD EPYC)."]}